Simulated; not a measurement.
{"formula": "K4US5", "space_group": "I4", "property": "spin–orbit splittings at the band edges", "method": {"name": "r²SCAN with spin–orbit coupling", "program": "dft", "known_error": "In our tests on 11 semiconductors with no atom heavier than tellurium, r²SCAN's split-off energies were typically 5% under the measured ones (in Carrier and Wei, arXiv:cond-mat/0403409), while its gaps are usually too narrow, and its spin splittings have had only one test against measurement (Sakano et al., arXiv:1205.3005)."}, "notes": ["The bands, and so the gap, were made self-consistent with spin–orbit coupling, with no atom moved.", "Coordinates of k are in the reciprocal axes of the conventional cell.", "The remaining notes are on the crystal's structure and ground state.", "The gap in r²SCAN+rVV10 is typically 20 to 30% too narrow, by our tests.", "With spin–orbit coupling a gap in r²SCAN+rVV10 is usually too narrow, so it needn't be nearer the real one than the gap without."], "structure": {"cell": {"a": 9.67, "c": 6.06}, "sites": [["K", "8c", 0.0913, 0.3046, 0], ["U", "2a", 0, 0, 0.4755], ["S", "2a", 0, 0, 0.051], ["S", "8c", 0.0832, 0.2455, 0.5011]], "relaxed_in": "r²SCAN+rVV10", "starting_structure": "a calculated one from the Alexandria database"}, "values": {"r²SCAN_gap_without_the_coupling_eV": 1.14, "r²SCAN_gap_with_the_coupling_eV": 0.91, "valence_top_at": "zone-boundary point k = (1, 0, 0)", "conduction_bottom_at": "near k = (0, 0, 0.5)", "valence_spin_splitting_meV": 0, "valence_spin_splitting_coefficient_α_eV_Å": "under 0.05", "conduction_spin_splitting_meV": 11}, "ground_state": {"method": "r²SCAN+rVV10", "program": "dft", "energy_above_hull_meV_per_atom": 62, "magnetic_order": "none"}, "notes_on_the_results": {"notes": ["Without the coupling, neither edge is a threefold level that lies clear of the other bands, so no split-off energy is given.", "Spins at the valence edge: the band's two branches lie within 1 meV of each other. Near the zone-boundary point k = (1, 0, 0) they have no splitting that is linear in k, or one with a coefficient under 0.05 eV Å.", "Spins at the conduction edge: the band's two branches lie 11 meV apart, with their spins along [0 0 1]. The edge is a valley away from the k-points at which time reversal makes them meet, so it has no linear coefficient."]}, "run_times": {"this_property": ["r²SCAN single point, 2 runs (10 atoms): 21 s (32 k-points) and 23 s (160 k-points) on 4 vCPUs (Intel Xeon).", "r²SCAN single point with band energies, 2 runs (10 atoms, 32 k-points): 17 s (bands at 25 k-points) and 22 s (bands at 45 k-points) on 4 vCPUs (Intel Xeon).", "r²SCAN+SOC single point with band energies (10 atoms, 32 k-points, with a search for the band edges over many further k-points): 32 s on 16 vCPUs (Intel Xeon).", "Together these used 14 vCPU-minutes."]}}